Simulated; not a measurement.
{"formula": "TlLaSeS", "space_group": "R3m", "property": "spin–orbit splittings at the band edges", "method": {"name": "r²SCAN with spin–orbit coupling", "program": "dft", "known_error": "In our tests on 11 semiconductors with no atom heavier than tellurium, r²SCAN's split-off energies were typically 5% under the measured ones (in Carrier and Wei, arXiv:cond-mat/0403409), while its gaps are usually too narrow, and its spin splittings have had only one test against measurement (Sakano et al., arXiv:1205.3005)."}, "notes": ["The bands, and so the gap, were made self-consistent with spin–orbit coupling, with no atom moved.", "Coordinates of k are in the reciprocal axes of the conventional cell.", "The remaining notes are on the crystal's structure and ground state.", "The gap in r²SCAN+rVV10 is typically 20 to 30% too narrow, by our tests."], "structure": {"cell": {"a": 4.322, "c": 22.451}, "sites": [["Tl", "3a", 0, 0, 0], ["La", "3a", 0, 0, 0.4967], ["Se", "3a", 0, 0, 0.2398], ["S", "3a", 0, 0, 0.7657]], "relaxed_in": "r²SCAN+rVV10", "starting_structure": "a calculated one from the Open Quantum Materials Database"}, "values": {"r²SCAN_gap_without_the_coupling_eV": 2.1, "r²SCAN_gap_with_the_coupling_eV": 1.98, "valence_top_at": "zone-boundary point k = (0, 0, 1.5)", "conduction_bottom_at": "near k = (0.27, 0.27, 1.5)", "valence_spin_splitting_meV": 0, "valence_spin_splitting_coefficient_α_eV_Å": "under 0.05", "conduction_spin_splitting_meV": 240}, "ground_state": {"method": "r²SCAN+rVV10", "program": "dft", "energy_above_hull_meV_per_atom": 23, "magnetic_order": "none"}, "notes_on_the_results": {"notes": ["Without the coupling, neither edge is a threefold level that lies clear of the other bands, so no split-off energy is given.", "Spins at the valence edge: the band's two branches lie within 1 meV of each other. Near the zone-boundary point k = (0, 0, 1.5) they have no splitting that is linear in k, or one with a coefficient under 0.05 eV Å. The fit gives about 0.033, which is too small to be resolved here.", "Spins at the conduction edge: the band's two branches lie 239 meV apart. The edge is a valley away from the k-points at which time reversal makes them meet, so it has no linear coefficient. Of such points the band comes nearest to the edge at the zone-boundary point k = (0, 0.5, 1), 105 meV higher, near which its branches part by 2αk, with α of 0.17 eV Å along [1 0 0], 0.09 along [1 2 0], and next to nothing at right angles to both."]}, "run_times": {"this_property": ["r²SCAN single point, 2 runs (4 atoms): 6 s (81 k-points) and 14 s (392 k-points) on 4 vCPUs.", "r²SCAN single point with band energies, 2 runs (4 atoms, 81 k-points): 8 s (bands at 68 k-points) and 12 s (bands at 43 k-points) on 4 vCPUs.", "r²SCAN+SOC single point with band energies (4 atoms, 81 k-points, with a search for the band edges over many further k-points): 7 s on 16 vCPUs (AMD EPYC).", "Together these used 4.5 vCPU-minutes."]}}